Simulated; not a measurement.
{"formula": "Ca3Y9Al18CrSiO48", "space_group": "P1", "property": "Bader charges", "method": {"name": "r²SCAN+U (U = 1 eV on Cr), with Bader's analysis of the density", "program": "our DFT code", "known_error": "In our tests on over 100 crystals, our DFT code's and VASP's mean charges of an element differed by 0.01 e in the median, and by about 0.3 e at most, in perchlorates, where our DFT code's match a calculation with all the electrons."}, "notes": ["Sites are numbered by element in the order of the structure's list, and are given only where an element's atoms differ by 0.05 e or more.", "A Bader charge is not an oxidation state: in a salt it's usually smaller, and in an alloy it also counts how the atoms share the space.", "Our own script averages the atoms' charges, and gives any maximum of the density on a bond between two like atoms of a non-metal or metalloid to those atoms.", "The remaining notes are on the crystal's structure and ground state.", "r²SCAN+U can choose the wrong magnetic order, or give one to a crystal that really has none."], "caution": "The crystal's structure or ground state is in some doubt; see the notes after the results.", "structure": {"cell": {"a": 10.389, "b": 10.393, "c": 10.396, "alpha": 109.34, "beta": 109.31, "gamma": 109.54}, "sites": [["Ca", "1a", -0.0001, 0, 0.0001], ["Ca", "1a", 0.1276, 0.7471, 0.1309], ["Ca", "1a", 0.5097, 0.3811, 0.6355], ["Y", "1a", 0.0086, 0.3777, 0.1295], ["Y", "1a", 0.1356, 0.2565, 0.6346], ["Y", "1a", 0.2506, 0.8727, 0.8775], ["Y", "1a", 0.256, 0.7535, 0.5049], ["Y", "1a", 0.5066, 0.5015, 0.0057], ["Y", "1a", 0.6301, 0.0046, 0.8789], ["Y", "1a", 0.6364, 0.5094, 0.3852], ["Y", "1a", 0.7571, 0.8831, 0.3868], ["Y", "1a", 0.7628, 0.2593, 0.5153], ["Al", "1a", 0.0057, 0.8775, 0.6312], ["Al", "1a", 0.0076, 0.5038, 0.5074], ["Al", "1a", 0.131, 0.0011, 0.3877], ["Al", "1a", 0.1334, 0.5067, 0.8849], ["Al", "1a", 0.2533, 0.3784, 0.3856], ["Al", "1a", 0.2556, 0.2567, 0.0093], ["Al", "1a", 0.3813, 0.6286, 0.2566], ["Al", "1a", 0.3813, 0.6307, 0.7568], ["Al", "1a", 0.3824, 0.131, 0.7584], ["Al", "1a", 0.5082, 0.0004, 0.5074], ["Al", "1a", 0.5112, 0.8803, 0.132], ["Al", "1a", 0.6317, 0.7542, 0.6323], ["Al", "1a", 0.6322, 0.2546, 0.1301], ["Al", "1a", 0.7552, 0.3794, 0.8817], ["Al", "1a", 0.8791, 0.6268, 0.7559], ["Al", "1a", 0.8832, 0.1298, 0.2605], ["Al", "1a", 0.8839, 0.1299, 0.7604], ["Al", "1a", 0.8861, 0.6273, 0.2563], ["Cr", "1a", 0.3763, 0.127, 0.2573], ["Si", "1a", 0.7569, 0.7555, 0.0076], ["O", "1a", 0.0012, 0.5465, 0.356], ["O", "1a", 0.0597, 0.2274, 0.242], ["O", "1a", 0.0621, 0.2118, 0.9578], ["O", "1a", 0.0808, 0.6496, 0.8737], ["O", "1a", 0.0813, 0.8078, 0.341], ["O", "1a", 0.185, 0.5438, 0.0777], ["O", "1a", 0.1938, 0.0202, 0.2487], ["O", "1a", 0.2018, 0.6489, 0.6585], ["O", "1a", 0.2022, 0.9289, 0.6774], ["O", "1a", 0.2652, 0.529, 0.3395], ["O", "1a", 0.2698, 0.1117, 0.0627], ["O", "1a", 0.2809, 0.1448, 0.5793], ["O", "1a", 0.2868, 0.5131, 0.8405], ["O", "1a", 0.2998, 0.2479, 0.8579], ["O", "1a", 0.3026, 0.4325, 0.5813], ["O", "1a", 0.367, 0.8078, 0.3586], ["O", "1a", 0.3697, 0.9396, 0.1423], ["O", "1a", 0.395, 0.321, 0.3662], ["O", "1a", 0.4051, 0.4495, 0.1611], ["O", "1a", 0.4603, 0.8293, 0.9362], ["O", "1a", 0.464, 0.0124, 0.6592], ["O", "1a", 0.479, 0.1102, 0.9376], ["O", "1a", 0.4797, 0.7477, 0.6764], ["O", "1a", 0.4971, 0.1412, 0.4471], ["O", "1a", 0.503, 0.7288, 0.176], ["O", "1a", 0.5617, 0.3312, 0.844], ["O", "1a", 0.5732, 0.6268, 0.8693], ["O", "1a", 0.5787, 0.2475, 0.2763], ["O", "1a", 0.5825, 0.7111, 0.4368], ["O", "1a", 0.6845, 0.4516, 0.1784], ["O", "1a", 0.6835, 0.6104, 0.6365], ["O", "1a", 0.7031, 0.0332, 0.2797], ["O", "1a", 0.7043, 0.0506, 0.559], ["O", "1a", 0.7671, 0.4271, 0.7365], ["O", "1a", 0.7678, 0.7137, 0.15], ["O", "1a", 0.7783, 0.95, 0.7739], ["O", "1a", 0.7806, 0.205, 0.1376], ["O", "1a", 0.7928, 0.9365, 0.0596], ["O", "1a", 0.7997, 0.2271, 0.8748], ["O", "1a", 0.8606, 0.5099, 0.5543], ["O", "1a", 0.8614, 0.7289, 0.4328], ["O", "1a", 0.884, 0.7396, 0.9539], ["O", "1a", 0.8981, 0.5247, 0.078], ["O", "1a", 0.9629, 0.0301, 0.6398], ["O", "1a", 0.9634, 0.3089, 0.4592], ["O", "1a", 0.9802, 0.0468, 0.3764], ["O", "1a", 0.9834, 0.3099, 0.739], ["O", "1a", 0.9976, 0.8237, 0.7733]], "relaxed_in": "r²SCAN+U (U = 1 eV on Cr)", "starting_structure": "a calculated one from the Materials Project"}, "values": {"mean_charges_e": {"Ca": 1.6, "Y": 2.26, "Al": 2.57, "Cr": 2.26, "Si": 3.3, "O": -1.6}, "charges_of_unlike_sites_e": {"O1": -1.64, "O2": -1.64, "O3": -1.64, "O4": -1.64, "O5": -1.64, "O6": -1.64, "O7": -1.29, "O8": -1.63, "O9": -1.63, "O10": -1.63, "O11": -1.37, "O12": -1.63, "O13": -1.63, "O14": -1.63, "O15": -1.64, "O16": -1.64, "O17": -1.38, "O18": -1.36, "O19": -1.63, "O20": -1.63, "O21": -1.63, "O22": -1.63, "O23": -1.63, "O24": -1.38, "O25": -1.63, "O26": -1.64, "O27": -1.65, "O28": -1.43, "O29": -1.63, "O30": -1.63, "O31": -1.64, "O32": -1.63, "O33": -1.63, "O34": -1.64, "O35": -1.65, "O36": -1.64, "O37": -1.64, "O38": -1.66, "O39": -1.63, "O40": -1.63, "O41": -1.63, "O42": -1.67, "O43": -1.64, "O44": -1.63, "O45": -1.63, "O46": -1.63, "O47": -1.63, "O48": -1.64}, "mean_basin_volumes_Å3": {"Ca": 10.9, "Y": 11.8, "Al": 3.4, "Cr": 6.3, "Si": 2.8, "O": 13.7}}, "ground_state": {"method": "r²SCAN+U", "program": "our DFT code", "energy_above_hull_meV_per_atom": 21, "magnetic_order": "ferromagnetic", "kind_of_order_is_decided_in_this_method": false}, "notes_on_the_results": {"notes": ["The remaining notes are on the crystal's structure and ground state.", "The magnetic order is undecided, since the lowest states are too close to rank with confidence. The spins lie 10.4 Å or more apart and hardly couple, so they would be paramagnetic at all but the lowest temperatures.", "In our tests on oxides of tetravalent or pentavalent Cr, so narrow a gap in r²SCAN with a U was typically a quarter of HSE06's. So it may be several times too narrow, though the only one that we could set against measurement was too wide."]}, "run_times": {"this_property": ["Our DFT code, r²SCAN+U single point with Bader charges (80 atoms, 48 k-points, spin-polarised): 8.7 min on 16 vCPUs (AMD EPYC)."]}}